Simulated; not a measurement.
{"formula": "YBi3Ti3O12", "space_group": "Pc", "property": "effective masses", "method": {"name": "r²SCAN without spin–orbit coupling or phonons, as the bare bands' conductivity masses, averaged over each edge's carriers at 300 K", "program": "The DFT code and BoltzTraP2 26.3.1", "known_error": "Without spin–orbit coupling, masses in compounds of Tl, Pb, Bi, Po or At can be far off, and in our tests on two lead chalcogenides were about four times the measured ones or more."}, "notes": ["A carrier's mass is the harmonic mean over directions.", "The distance to the next band is the least at one k-point, among the states within 0.1 eV of the edge.", "Spin–orbit coupling on its heavy atoms can change the masses markedly.", "Values are capped at 50 mₑ. A heavier mass is only rough, and the interpolation's noise can make it far too light.", "Coordinates of k are in the reciprocal axes of the conventional cell."], "caution": "Some of these results are doubtful; see the notes after them.", "structure": {"cell": {"a": 16.981, "b": 5.341, "c": 5.407, "beta": 99.17}, "sites": [["Y", "2a", 0, 0.2353, 0.0138], ["Bi", "2a", 0.2657, 0.2334, 0.117], ["Bi", "2a", 0.5658, 0.2633, 0.2817], ["Bi", "2a", 0.7203, 0.2289, 0.8377], ["Ti", "2a", 0.1179, 0.2643, 0.6061], ["Ti", "2a", 0.3925, 0.2575, 0.7247], ["Ti", "2a", 0.8801, 0.2599, 0.4921], ["O", "2a", 0.0066, 0.3473, 0.6061], ["O", "2a", 0.0906, 0.0471, 0.3352], ["O", "2a", 0.1334, 0.4345, 0.9546], ["O", "2a", 0.231, 0.1793, 0.6987], ["O", "2a", 0.3555, 0.4947, 0.4575], ["O", "2a", 0.3662, 0.0168, -0.0103], ["O", "2a", 0.4947, 0.2818, 0.7749], ["O", "2a", 0.6378, 0.006, 0.0783], ["O", "2a", 0.6373, 0.493, 0.5761], ["O", "2a", 0.7748, 0.179, 0.4533], ["O", "2a", 0.8783, 0.4413, 0.817], ["O", "2a", 0.9173, 0.0414, 0.2515]], "relaxed_in": "r²SCAN", "starting_structure": "a guess, made by putting other elements into another crystal's structure, and relaxing or resizing it with learned potentials"}, "values": {"electron_mass_mₑ": 1.3, "electron_masses_by_direction_mₑ": {"along c": 0.85, "along b": 0.9, "normal to the bc plane": "over 50"}, "electron_density_of_states_mass_mₑ": 1.7, "effective_density_of_conduction_states_at_300_K_per_cm3": 5.4e+19, "conduction_bottom_at": "zone-boundary point k = (0.5, 0, 0)", "distance_to_the_next_conduction_band_eV": 0.4, "hole_mass_mₑ": 2.7, "hole_masses_by_direction_mₑ": {"at 2° from the normal to the ab plane": 1.9, "along b": 2.5, "at 2° from a": 5.5}, "hole_density_of_states_mass_mₑ": 3.3, "effective_density_of_valence_states_at_300_K_per_cm3": 1.5e+20, "valence_top_at": "near k = (0.22, 0.5, −0.43)", "distance_to_the_next_valence_band_eV": 0.0}, "ground_state": {"method": "r²SCAN", "program": "dft", "energy_above_hull_meV_per_atom": 0, "magnetic_order": "none"}, "notes_on_the_results": {"notes": ["Electrons, whose edge lies at the zone-boundary point k = (0.5, 0, 0): 0.85 mₑ along c, 0.90 along b and over 100000 normal to the bc plane, with a harmonic mean of 1.31. Their density-of-states mass, with all bands and valleys, is 1.67 mₑ. At the edge's own wavevector, the next band lies 0.43 eV higher. Among the states within 0.1 eV of the edge, that vertical distance falls to about 0.40 eV.", "HSE06 puts the conduction bottom at Γ, so the electrons' masses may differ from these.", "The remaining notes are on the crystal's structure and ground state.", "Without spin–orbit coupling, a wide gap in r²SCAN of an oxide of Bi is typically within about 10% of the measured edge of absorption."]}, "run_times": {"this_property": ["r²SCAN single point with band energies, 7 runs (38 atoms, 24 k-points): from 14 s (bands at 2 k-points) to 3.3 min (bands at 320 k-points) on 16 vCPUs (AMD EPYC), summing to 11 min.", "BoltzTraP2, band interpolation and Boltzmann transport (38 atoms, 8 bands, 490 irreducible k-points): 15 s on 4 vCPUs (Intel Xeon).", "Together these used 3.1 vCPU-hours."]}}